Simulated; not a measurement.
{"formula": "CoPd6Cu3", "space_group": "P2_1/m", "property": "orbital make-up of the electronic states", "method": {"name": "r²SCAN, with Löwdin's projections of the states", "program": "our DFT code", "known_error": "In our tests on 61 crystals, our DFT code and VASP agreed within 0.05 eV on a centre and 1 point on a share nine times in ten, but another choice of orbitals often changes a share by 10 to 60% of itself, and typically moves a centre by 0.1 eV, or by 0.3 for an early metal's d and 0.7 for a metal's p."}, "notes": ["Our DFT code projects the states on free atoms' orbitals, made orthogonal by Löwdin's method, and our own script averages over energy, so counts and shares are approximate.", "A shell's centre is the mean energy of the middle 80% of its filled states, over all its element's atoms, and its marks are the means around their 10% and 90% points. Its count includes its share of the bonds, so a formally empty shell has one too.", "Energies are from the Fermi level, and states are counted down to −12 eV. A shell may have gaps between its marks, so its centre is a mean and needn't be a level. Weight in a distant band can pull a mark far out, and the centre too.", "Densities of states are of both spins, and are converged to about 5%, except beside narrow peaks and in dips. Those at the Fermi level are averaged over about 0.1 eV, so beside a steep edge they take in its tail.", "The rest of the states lies in shells that aren't named, such as most elements' outer s, or in no orbital, as between the atoms. Most metals' empty p shells aren't projected on, so their neighbours' counts and shares take in part of that weight.", "The remaining notes are on the crystal's structure and ground state.", "r²SCAN puts the magnetic metals Cr, Fe and Co too low in energy beside many of their compounds, so one that has been made can seem unstable, most of all where that element is among its competing phases.", "r²SCAN can give a metal moments that are too large, or that the real one lacks, and can choose the wrong order."], "caution": "The crystal's structure or ground state is in some doubt; see the notes after the results.", "structure": {"cell": {"a": 7.133, "b": 4.398, "c": 9.389, "beta": 111.54}, "sites": [["Co", "2e", 0.1115, 0.25, 0.0732], ["Pd", "2e", 0.1069, 0.25, 0.5734], ["Pd", "2e", 0.292, 0.25, 0.3654], ["Pd", "2e", 0.5049, 0.25, 0.1672], ["Pd", "2e", 0.5118, 0.25, 0.6702], ["Pd", "2e", 0.7258, 0.25, 0.9836], ["Pd", "2e", 0.9295, 0.25, 0.7832], ["Cu", "2e", 0.3162, 0.25, 0.8693], ["Cu", "2e", 0.7034, 0.25, 0.4698], ["Cu", "2e", 0.8989, 0.25, 0.2756]], "relaxed_in": "r²SCAN", "starting_structure": "a calculated one from the Alexandria database"}, "values": {"filled_shells": {"Co 3d": {"electrons_per_atom": 7.5, "centre_eV": -2.71, "lower_mark_eV": -4.8, "upper_mark_eV": -0.6}, "Pd 4d": {"electrons_per_atom": 9.4, "centre_eV": -2.64, "lower_mark_eV": -4.7, "upper_mark_eV": -0.6}, "Cu 3d": {"electrons_per_atom": 9.8, "centre_eV": -2.12, "lower_mark_eV": -3.8, "upper_mark_eV": -0.8}}, "states_at_the_fermi_level_per_eV_per_atom": 0.46, "mean_states_per_eV_per_atom_in_ranges_from_the_fermi_level": {"−1.5 to 0 eV": 1.82, "−0.3 to 0 eV": 0.98, "0 to 0.3 eV": 0.38, "0 to 1.5 eV": 0.42}, "shares_at_the_fermi_level_percent": {"Pd 4d": 62, "Cu 3d": 10, "Co 3d": 10, "the rest": 18}, "states_at_the_fermi_level_per_eV_per_atom_of_its_element": {"Co 3d": 0.46, "Pd 4d": 0.47, "Cu 3d": 0.16}}, "ground_state": {"method": "r²SCAN", "program": "our DFT code", "energy_above_hull_meV_per_atom": 32, "magnetic_order": "antiferromagnetic", "kind_of_order_is_decided_in_this_method": false}, "notes_on_the_results": {"notes": ["Within 1.5 eV of the Fermi level the density of states, per eV and atom and averaged over about 0.1 eV, is highest (2.28) at −0.65 eV. Within 1.5 eV of the Fermi level it is lowest (0.34) at the upper end of that range.", "The remaining notes are on the crystal's structure and ground state.", "The magnetic order is undecided, since the lowest states are too close to rank with confidence."]}, "run_times": {"this_property": ["Our DFT code, r²SCAN single point with density of states (40 atoms, 96 k-points, 600-point k-mesh for the density of states, spin-polarised): 46 min on 16 vCPUs (Intel Xeon)."]}}